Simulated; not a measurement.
{"formula": "MgPd6Au2", "space_group": "C2/m", "property": "optical response and colour of a metal", "method": {"name": "r²SCAN", "program": "dft", "known_error": "In our tests on 21 metals, its reflectance near 633 nm missed the measured one by 4 percentage points in the median, but by 19 to 28 in copper, TiN and AuAl₂, and in an earlier test by 38 in VN."}, "notes": ["The spectrum is that of independent particles, without local fields or spin–orbit coupling. The free electrons' damping isn't calculated, but taken as 0.1 eV. The transitions between bands are smeared by 0.1 eV, and their lifetimes, which would smooth peaks and dips, are left out.", "A reflectance is a flat surface's at normal incidence, and the colour is that of its mirror reflection in daylight. They and ε are means over polarisations. The film is free-standing and has that mean ε, and the sunlight is AM1.5G. The sphere is far smaller than the wavelength, and a value for a range is a mean over photon energy.", "r²SCAN puts the filled d bands of Au too high, so any transitions from them begin too low, in a true metal by some tenths of an eV.", "The lowest plasmon is taken as the first energy at which ε₁ rises through zero with an ε₂ under 2, or under 5 if that zero is sharp."], "caution": "The crystal's structure or ground state is in some doubt; see the notes after the results.", "values": {"unscreened_plasma_energy_of_free_electrons_eV": 3.75, "least_unscreened_plasma_energy_over_polarisations_eV": 3.36, "polarisation_of_plasmon_and_onset": "in the direction in which the crystal conducts best", "lowest_plasmon_eV": null, "interband_onset_eV": null, "reflectance_percent": {"450 nm": 57, "550 nm": 62, "633 nm": 65, "650 nm": 65}, "permittivity_at_633_nm": {"ε1": -10, "ε2": 18}, "interband_ε2": {"0.5 eV": 105, "0.75 eV": 58, "1 eV": 42, "1.25 eV": 36, "1.5 eV": 26, "2 eV": 18, "3 eV": 10, "5 eV": 5.0}, "plasmonic_quality_−ε1/ε2_at_633_nm": 0.55, "colour_CIELAB": {"L*": 83, "a*": 1, "b*": 4, "C*": 4}, "sunlight_absorbed_by_an_opaque_piece_percent": 32, "daylight_through_a_10_nm_film_percent": 26, "width_of_hyperbolic_range_eV": 0.0, "absorption_of_a_small_sphere_in_water_um2_per_um3": {"400 to 700 nm": 19, "700 to 1350 nm": 4.1}, "mean_interband_ε2_from_800_to_2500_nm": 47}, "structure": {"cell": {"a": 8.826, "b": 3.974, "c": 8.381, "beta": 107.47}, "sites": [["Mg", "2a", 0, 0, 0], ["Pd", "4i", -0.0001, 0, 0.3327], ["Pd", "4i", 0.3344, 0, 0.1107], ["Pd", "4i", 0.3347, 0, 0.4448], ["Au", "4i", 0.3323, 0, 0.7772]], "relaxed_in": "r²SCAN", "starting_structure": "a calculated one from the Alexandria database"}, "ground_state": {"method": "r²SCAN", "program": "dft", "energy_above_hull_meV_per_atom": 8, "magnetic_order": "none"}, "notes_on_the_results": {"notes": ["The free electrons' plasma energy is 3.75 eV (3.9 at 17° from c, 3.9 along b and 3.4 at 34° from a). The plasmon is given for light polarised in the direction in which the crystal conducts best. That polarisation's ε₁ first rises through zero at 7.22 eV, but with an ε₂ of 2.6 that is too damped to count as a plasmon. With such a loss a zero counts only if its width is under a fifth of its energy, and this one's width is 5.10 eV. That polarisation has no plasmon up to 24 eV.", "For light polarised in the direction in which the crystal conducts best, the ε₂ of the transitions between bands is already over 1 at 0.3 eV, the lowest energy that is looked at, so no onset is given.", "At 633 nm, depending on the polarisation, the reflectance runs from 63 to 67%, a contrast of 3 points by the unrounded values.", "The absorption of a small sphere of it in water has no strong, clear peak between 0.5 and 5 eV, but rises to 94 μm² per μm³ by 5 eV. The sphere's plasmon needs ε₁ near −3.5 and a small ε₂.", "From 6.98 eV to 7.25 eV, ε₁ is negative for one polarisation and positive for another. But to count as hyperbolic it has to be larger in size than ε₂ in both, and no such range is 0.05 eV wide. Within that stretch it comes nearest at 7.10 eV, where ε is −0.17 + 2.6i at 31° from a and 0.17 + 2.7i along b.", "The remaining notes are on the crystal's structure and ground state.", "The crystal lies 8 meV per atom above another structure of this formula, one from Alexandria in space group P4_2/mnm."]}, "run_times": {"this_property": ["r²SCAN single point with independent-particle optics (9 atoms, 480 k-points, 240-point k-mesh for the optics, 152 bands, k·p interpolation between the k-points): 2.4 min on 4 vCPUs (AMD EPYC)."]}}